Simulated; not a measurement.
{"formula": "RbAg2Hg2F7", "space_group": "Immm", "property": "refractive index and optical absorption", "method": {"name": "r²SCAN by independent particles, moved to HSE06's gap, without excitons, local fields, phonons or spin–orbit coupling", "program": "dft", "known_error": "In our tests on 54 crystals with direct gaps over 1.2 eV, it missed the refractive index measured below the gap by 3% on average, while Abbe numbers were about a quarter too high, and absorption near the edge was often only half the measured."}, "notes": ["The onsets share the error of HSE06's gap. In our tests on 80 compounds of Cu or Ag, HSE06 missed the measured gap by 0.35 eV on average, and was usually too narrow.", "The remaining notes are on the crystal's structure and ground state.", "r²SCAN puts Cu's and Ag's filled d levels too high, so such a compound's gap is typically 1 to 2 eV too narrow, and can close."], "caution": "Some of these results are doubtful; see the notes after them.", "values": {"refractive_index_at_long_wavelengths": 1.72, "electronic_permittivity": 2.96, "refractive_index_at_589_nm": 1.78, "refractive_index_at_589_nm_by_polarisation": {"along a": 1.83, "along b": 1.77, "along c": 1.75}, "birefringence_at_long_wavelengths": 0.057, "birefringence_at_589_nm": 0.082, "abbe_number": null, "onset_of_direct_absorption_at_1_per_μm_eV": 2.51, "onset_above_band_gap_eV": 1.03, "onset_of_direct_absorption_at_10_per_μm_eV": 4.61, "direct_absorption_at_589_nm_per_μm": 0, "efficiency_of_an_ideal_solar_cell_0.5_μm_thick_by_direct_absorption_percent": 6.3}, "structure": {"cell": {"a": 4.469, "b": 4.785, "c": 19.537}, "sites": [["Rb", "2a", 0, 0, 0], ["Ag", "4j", 0.5, 0, 0.2257], ["Hg", "4i", 0, 0, 0.3853], ["F", "2c", 0.5, 0.5, 0], ["F", "4i", 0, 0, 0.2652], ["F", "4j", 0.5, 0, 0.1017], ["F", "4j", 0.5, 0, 0.3793]], "relaxed_in": "r²SCAN", "starting_structure": "a calculated one from the Alexandria database"}, "ground_state": {"method": "r²SCAN", "program": "dft", "energy_above_hull_meV_per_atom": 55, "magnetic_order": "none"}, "notes_on_the_results": {"notes": ["Every transition is moved up by 1.42 eV, which makes the least direct gap 2.34 eV, as in HSE06. The band gap in HSE06 is 1.48 eV, and without phonons nothing is absorbed between the two.", "The transition across r²SCAN's least direct gap, at Γ, is weak: its Kane energy 2|p|²/m is 0.06 eV, as a mean over polarisations (0.00 along a, 0.00 along b and 0.17 along c). The first transition at that point whose mean Kane energy is 1 eV or more lies 2.08 eV higher.", "Some polarisation reaches 1 per μm at 2.40 eV, and at 2.83 eV all of them do, a spread of 0.42 eV. By axis, it is first reached at 2.46 eV along a, 2.83 eV along b and 2.40 eV along c.", "Up to 9 eV, the mean ε₂, smoothed by 0.1 eV, has a peak of 2.2 at 6.0 eV.", "The mean index rises by 0.0676 from 656 to 486 nm, for an Abbe number of 11.6, which doesn't count, since the crystal absorbs at or near those wavelengths.", "Sunlight (AM1.5G) offers 29.6 mA/cm² above the band gap of 1.48 eV, of which a film 500 nm thick on a mirror, with no reflection at its front, absorbs 6.0 by direct transitions. With only the radiative loss of a perfect absorber with that gap, a film's efficiency would be 6.3%. With so indirect a gap a real film also absorbs with a phonon's help, as silicon does, and could be far more efficient. That is as uncertain as the absorption near the edge.", "The shift exceeds the gap that it corrects, so the strength of the absorption near the edge is uncertain. If p, d or f levels of Hg form a band edge, spin–orbit coupling mixes them, which can brighten a weak or forbidden transition, though not one that parity forbids, and can shrink the spread between polarisations.", "Spin–orbit coupling, which is left out, narrows the least direct gap by 0.11 eV, and may move the onsets by as much."]}, "run_times": {"this_property": ["HSE06 single point with band energies (12 atoms, 64 k-points, bands at 2 k-points): 11 s on 16 vCPUs (AMD EPYC).", "r²SCAN single point with independent-particle optics (12 atoms, 160 k-points, 80-point k-mesh for the optics, 111 bands, k·p interpolation between the k-points): 2.1 min on 4 vCPUs (Intel Xeon).", "r²SCAN single point with independent-particle optics (12 atoms, 160 k-points, 1 k-point for the optics, 17 empty bands): 42 s on 4 vCPUs (Intel Xeon).", "Together these used 14 vCPU-minutes."]}}